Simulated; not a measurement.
{"formula": "Pd2PtTe6", "space_group": "C2/m", "property": "relaxed structure and formation energy", "method": {"name": "r²SCAN+rVV10", "program": "dft", "known_error": "On layered crystals in our tests, it missed measured formation enthalpies by 0.08 eV per atom and volumes by 1.9% on average. Its competing phases and elements may have used any of our builds. Put on one zero, their energies agreed within 0.13 meV per atom in nine of ten, but about one magnetic run in fifty ended in another state."}, "notes": ["The values with spin–orbit coupling rest on a further run, with no atom moved. All the others leave it out.", "The hull is built from a list of measured and predicted phases of these elements, in the same method. Most of those were relaxed by a learned potential and then loosely by DFT, which in a few left the potential's cell as it was.", "In our tests the cohesive energies of 22 transition metals missed by 0.4 eV per atom on average, and a compound carries its elements' errors in proportion.", "The states at the Fermi level are averaged over about 0.1 eV.", "A label such as Te1 counts that element's sites, in the structure's order.", "The formation energy is relative to fcc Pd (ferromagnetic in r²SCAN+rVV10, unlike the real metal; the moments lower that metal by about 10 meV per Pd atom), fcc Pt and trigonal Te.", "Our list of phases has no other structure of this formula, so none was compared."], "caution": "Some of these results are doubtful; see the notes after them.", "structure": {"cell": {"a": 16.662, "b": 3.974, "c": 7.323, "beta": 98.07}, "sites": [["Pd", "4i", 0.3333, 0, 0.668], ["Pt", "2a", 0, 0, 0], ["Te", "4i", 0.1618, 0, 0.0818], ["Te", "4i", 0.1712, 0, 0.5822], ["Te", "4i", 0.4956, 0, 0.7528]], "relaxed_in": "r²SCAN+rVV10", "before_relaxation": {"source": "a calculated one from the Alexandria database", "space_group": "C2/m", "cell": {"a": 18.005, "b": 4.137, "c": 6.881, "beta": 98.79}, "sites": [["Pd", "4i", 0.3327, 0, 0.6719], ["Pt", "2a", 0, 0, 0], ["Te", "4i", 0.1518, 0, 0.0619], ["Te", "4i", 0.1813, 0, 0.5944], ["Te", "4i", 0.4838, 0, 0.7405]]}}, "values": {"formation_energy_eV_per_atom": -0.323, "energy_above_hull_meV_per_atom": 53, "cohesive_energy_eV_per_atom": 3.66, "band_gap_eV": 0.0, "states_at_fermi_level_per_eV_per_atom": 0.37, "unenhanced_sommerfeld_coefficient_mJ_per_K2_per_mol_of_atoms": 0.87, "density_g_per_cm3": 8.12, "volume_Å3_per_atom": 26.67, "magnetic_order": "none", "formation_energy_with_spin_orbit_eV_per_atom": -0.316, "band_gap_with_spin_orbit_eV": 0.0, "states_at_fermi_level_with_spin_orbit_per_eV_per_atom": 0.42, "dimensions_of_bonding": 2, "is_polar": false, "nearest_neighbours_Å": {"Pt–Te": 2.68, "Pd–Te": 2.69}, "neighbours": {"Pd": "6 Te (2 at 2.69 and 4 at 2.70 Å) [PdTe₆ octahedron, angles 85 to 95°]", "Pt": "6 Te at 2.68 Å [PtTe₆ octahedron, angles 84 to 96°]", "Te1": "1 Pt at 2.68 Å and 2 Pd at 2.70 Å", "Te2": "3 Pd (1 at 2.69 and 2 at 2.70 Å)", "Te3": "2 Pt at 2.68 Å and 1 Pd at 2.69 Å"}, "shortest_distances_of_other_pairs_Å": {"Pd–Pt": 3.96, "Pd–Pd": 3.97, "Pt–Pt": 3.97}, "lowest_mixture_of_other_formulas": [{"formula": "PdTe2", "space_group": "P-3m1", "share_of_atoms": 0.5, "formation_energy_eV_per_atom": -0.349, "structure_is_from": "the Materials Project"}, {"formula": "PdPt2Te6", "space_group": "P-31m", "share_of_atoms": 0.5, "formation_energy_eV_per_atom": -0.401, "structure_is_from": "Alexandria"}], "energy_above_that_mixture_meV_per_atom": 53}, "notes_on_the_results": {"notes": ["DFT reaches this structure both by itself and after a learned potential has taken the relaxation's first steps. No distortion of lower symmetry was looked for, except any that an order of spins or orbitals brings, so the crystal may be unstable against one.", "In a separate calculation of its elastic constants at 0 K, a strain lowered the structure's energy, so it came out mechanically unstable. These values are for it undistorted.", "Through its 6 Te, Pd shares edges with 4 Pd and 2 Pt. Through its 6 Te, Pt shares edges with 4 Pd and 2 Pt.", "The strongest bonds, judged by their lengths, form layers, and the shortest contact between those is Te–Te at 3.68 Å.", "No lower state came from starting with parallel or opposed spins."]}, "run_times": {"relaxation_and_ground_state": ["The learned potential PET-MAD, first guess at the structure, which DFT may not use (9 atoms): 12 s on 4 vCPUs (AMD EPYC).", "r²SCAN+rVV10 single point, 5 runs (9 atoms): from 17 s (36 k-points, spin-polarised) to 19 s (160 k-points, light settings) on 4 vCPUs (AMD EPYC), summing to 92 s.", "r²SCAN+rVV10 single point, 9 runs (light settings): from 8 s (9 atoms, 150 k-points, spin-polarised) to 33 s (18 atoms, 96 k-points, spin-polarised) on 16 vCPUs (AMD EPYC), summing to 2.4 min.", "r²SCAN+rVV10 relaxation, 4 runs (9 atoms): from 9 s (64 k-points, 6 steps) to 28 s (450 k-points, 5 steps) on 16 vCPUs (AMD EPYC), summing to 75 s.", "r²SCAN+rVV10 single point with band energies (9 atoms, 200 k-points, bands at 282 k-points): 15 s on 16 vCPUs (AMD EPYC).", "r²SCAN+rVV10 single point with density of states (9 atoms, 80 k-points, 640-point k-mesh for the density of states): 14 s on 16 vCPUs (AMD EPYC).", "r²SCAN+rVV10+SOC single point with density of states (9 atoms, 80 k-points, 640-point k-mesh for the density of states): 36 s on 16 vCPUs (AMD EPYC).", "Together these used 83 vCPU-minutes."]}}